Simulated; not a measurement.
{"material": "amorphous Sc₀.₉Al₀.₁O₁.₅ on Ge", "family": "amorphous insulators on silicon, germanium and other cubic channels", "design": {"channel": "Ge", "host": "Sc", "guest": "Al", "share": 0.1, "nitrogen": 0}, "what": "one periodic stack of amorphous Sc₀.₉Al₀.₁O₁.₅ and Ge(001), with two interfaces", "formula": "Al5Sc47Ge88O94", "method": "A stack is periodic, with two abrupt interfaces on Ge(001), and has no native oxide, interlayer, hydrogen or fixed charge. The insulator has just enough extra anions to take the electrons of the faces' cut bonds. The insulator was melted and quenched between the faces by the learned potential PET-MAD, with every mass set to 25 u, under restraints that keep the channel whole, its back bonds free of anions, the anions apart and the film unpolarised. Then r²SCAN relaxed it for up to about eight steps at one k-point, with the channel's inner planes held, and lined up the two sides by the potentials at their atoms. The insulator's edges are medians over 6 cells of the glass alone, which PET-MAD quenched and r²SCAN relaxed. They are from PBE0 with 1/ε∞ of exact exchange, in one snapshot of PET-MAD's zero-point and 300 K vibrations. The channel's edges are HSE06's at r²SCAN's lattice, with the valence edge raised as spin–orbit coupling raises r²SCAN's. The code is our DFT code, but for the channel's lattice and spin–orbit shift and the glass's ε∞, which are VASP's.", "check_against_measurements": {"summary": "This method failed its check, against internal photoemission from one group on 12 channels and photoemission from seven groups on silicon. Between channels, a change in the insulator's conduction edge over the channel's valence edge was 0.68 eV off (root mean square), where 0.5 was allowed and predicting no change gives 0.70. A change of insulator was 0.69 eV off for electrons, against 0.64, and 0.87 for holes, against 0.92. Without silica, both were about twice as far off as predicting no change. Against internal photoemission, the conduction edges of insulators other than silica lay 0.5 eV too low on silicon, on average, and 0.5 eV too high on germanium. Barriers for holes were 0.7 eV too high on average, and Al₂O₃'s and HfO₂'s on silicon 0.9 to 2.3 eV too high. Nine of the alloy channels weren't compared, SiGe among them. The channel's gap, which the barrier for electrons subtracts, is unchecked, as are the density, the permittivity and the bonds.", "properties": {}}, "caveats": ["The potential feels no long-range field, and it sets where the ions near the interface end up, and so the interface's dipole. Melting eight pairs again in r²SCAN moved their mean barriers by up to 0.7 eV, and the standard errors leave that out.", "A stack has a gap if r²SCAN gives it over 0.3 eV at its one k-point. The others are averaged in, and the mean is unsound if they are the majority.", "By our own rule, a cell is partly crystallised if its cations' strongest Bragg peak is over half a perfect crystal's. Glassy ones have 0.15 to 0.4 of it, and some lie between.", "The hybrid's gaps of these glasses can miss those of real films by about 2 eV either way. Silica's is 9.9 eV against a measured 8.9 (Afanas'ev and Stesmans, 2000)."], "this_stack": {"electron_barrier_ev": 2.569, "hole_barrier_ev": 2.771, "r2scan_gap_at_one_k_point_ev": 0.65}, "mean_of_all_stacks": {"electron_barrier_ev": 2.699, "hole_barrier_ev": 2.643, "percent_with_a_gap": 100.0}, "partly_crystallised": false, "strongest_bragg_peak_of_the_cations": 0.217, "mean_atom_of_the_channel_faces": {"bonds_to_insulator_anions": 2.062, "bonds_to_insulator_cations": 0.125, "bonds_along_the_face": 0.0, "share_with_under_four_bonds": 0.062}, "largest_force_left_ev_angstrom": 0.323, "quench_ps": 13.8, "structure_from_learned_potential": {"lattice_angstrom": [[11.361, 0.0, 0.0], [0.0, 11.361, 0.0], [0.0, 0.0, 32.196]], "sites_fractional": [["Ge", 0.0281, 0.0143, 0.4379], ["Ge", 0.2088, 0.2492, 0.4495], ["Ge", 0.982, 0.4944, 0.4373], ["Ge", 0.2761, 0.7639, 0.4384], ["Ge", 0.4913, 0.9697, 0.449], ["Ge", 0.7883, 0.2628, 0.443], ["Ge", 0.524, 0.5034, 0.4431], ["Ge", 0.7187, 0.7321, 0.4432], ["Ge", 0.1217, 0.3771, 0.3954], ["Ge", 0.3744, 0.1306, 0.4091], ["Ge", 0.1387, 0.8791, 0.3949], ["Ge", 0.3818, 0.6142, 0.3978], ["Ge", 0.6393, 0.3709, 0.3994], ["Ge", 0.8822, 0.1211, 0.3962], ["Ge", 0.6194, 0.8729, 0.3968], ["Ge", 0.8649, 0.633, 0.3975], ["Ge", 0.9995, 0.2495, 0.3519], ["Ge", 0.2613, 0.0103, 0.3546], ["Ge", 0.0021, 0.7523, 0.3547], ["Ge", 0.2509, 0.4998, 0.3533], ["Ge", 0.5011, 0.2478, 0.3582], ["Ge", 0.7488, 0.9989, 0.3544], ["Ge", 0.498, 0.7469, 0.3529], ["Ge", 0.7509, 0.5009, 0.3529], ["Ge", 0.125, 0.125, 0.3088], ["Ge", 0.375, 0.375, 0.3088], ["Ge", 0.125, 0.625, 0.3088], ["Ge", 0.375, 0.875, 0.3088], ["Ge", 0.625, 0.125, 0.3088], ["Ge", 0.875, 0.375, 0.3088], ["Ge", 0.625, 0.625, 0.3088], ["Ge", 0.875, 0.875, 0.3088], ["Ge", 0.0, 0.0, 0.2647], ["Ge", 0.25, 0.25, 0.2647], ["Ge", 0.0, 0.5, 0.2647], ["Ge", 0.25, 0.75, 0.2647], ["Ge", 0.5, 0.0, 0.2647], ["Ge", 0.75, 0.25, 0.2647], ["Ge", 0.5, 0.5, 0.2647], ["Ge", 0.75, 0.75, 0.2647], ["Ge", 0.125, 0.375, 0.2205], ["Ge", 0.375, 0.125, 0.2205], ["Ge", 0.125, 0.875, 0.2205], ["Ge", 0.375, 0.625, 0.2205], ["Ge", 0.625, 0.375, 0.2205], ["Ge", 0.875, 0.125, 0.2205], ["Ge", 0.625, 0.875, 0.2205], ["Ge", 0.875, 0.625, 0.2205], ["Ge", 0.0, 0.25, 0.1764], ["Ge", 0.25, 0.0, 0.1764], ["Ge", 0.0, 0.75, 0.1764], ["Ge", 0.25, 0.5, 0.1764], ["Ge", 0.5, 0.25, 0.1764], ["Ge", 0.75, 0.0, 0.1764], ["Ge", 0.5, 0.75, 0.1764], ["Ge", 0.75, 0.5, 0.1764], ["Ge", 0.125, 0.125, 0.1323], ["Ge", 0.375, 0.375, 0.1323], ["Ge", 0.125, 0.625, 0.1323], ["Ge", 0.375, 0.875, 0.1323], ["Ge", 0.625, 0.125, 0.1323], ["Ge", 0.875, 0.375, 0.1323], ["Ge", 0.625, 0.625, 0.1323], ["Ge", 0.875, 0.875, 0.1323], ["Ge", 0.0082, 0.9973, 0.0872], ["Ge", 0.2495, 0.2533, 0.0862], ["Ge", 0.0014, 0.5009, 0.0872], ["Ge", 0.2548, 0.7511, 0.0856], ["Ge", 0.4961, 0.0032, 0.089], ["Ge", 0.7521, 0.249, 0.0905], ["Ge", 0.497, 0.5044, 0.0866], ["Ge", 0.7524, 0.747, 0.0877], ["Ge", 0.108, 0.361, 0.0414], ["Ge", 0.3826, 0.1341, 0.0425], ["Ge", 0.143, 0.8862, 0.0404], ["Ge", 0.3815, 0.6295, 0.0374], ["Ge", 0.6341, 0.3815, 0.0488], ["Ge", 0.8852, 0.1324, 0.0484], ["Ge", 0.6147, 0.8673, 0.0482], ["Ge", 0.8854, 0.6337, 0.0424], ["Ge", 0.9816, 0.2323, 0.9871], ["Ge", 0.2855, 0.0005, 0.9932], ["Ge", 0.0291, 0.7479, 0.9982], ["Ge", 0.2143, 0.5224, 0.0065], ["Ge", 0.5343, 0.2474, 0.0009], ["Ge", 0.737, 0.0106, 0.0152], ["Ge", 0.4932, 0.7782, 0.9921], ["Ge", 0.7674, 0.4888, 0.0048], ["O", 0.0744, 0.5057, 0.5597], ["O", 0.2937, 0.0842, 0.946], ["O", 0.649, 0.1358, 0.9962], ["Sc", 0.8452, 0.1675, 0.6723], ["Sc", 0.1159, 0.655, 0.5304], ["O", 0.1137, 0.1283, 0.4626], ["Sc", 0.5344, 0.3855, 0.5457], ["O", 0.3309, 0.248, 0.7707], ["O", 0.6015, 0.9775, 0.591], ["Sc", 0.5347, 0.5348, 0.8132], ["O", 0.775, 0.0913, 0.7314], ["O", 0.7992, 0.1288, 0.6086], ["O", 0.9043, 0.9989, 0.6612], ["O", 0.5636, 0.0388, 0.9148], ["O", 0.687, 0.6422, 0.8077], ["O", 0.0237, 0.5476, 0.4865], ["O", 0.8103, 0.003, 0.8915], ["Sc", 0.8898, 0.359, 0.9148], ["Sc", 0.4306, 0.1549, 0.9088], ["O", 0.2941, 0.5902, 0.5547], ["Sc", 0.9746, 0.5323, 0.7424], ["Sc", 0.9204, 0.0886, 0.7678], ["O", 0.9275, 0.4959, 0.8025], ["O", 0.2879, 0.2588, 0.8913], ["O", 0.8769, 0.5209, 0.6159], ["O", 0.6233, 0.5053, 0.5791], ["Sc", 0.072, 0.2977, 0.7016], ["O", 0.0639, 0.1659, 0.7998], ["Sc", 0.6541, 0.8742, 0.5319], ["Sc", 0.5677, 0.9161, 0.7888], ["Sc", 0.254, 0.8389, 0.747], ["Sc", 0.3588, 0.075, 0.7671], ["O", 0.643, 0.4035, 0.8216], ["Sc", 0.3822, 0.7402, 0.5279], ["O", 0.9132, 0.7463, 0.8136], ["Sc", 0.6622, 0.6231, 0.9155], ["Sc", 0.0352, 0.4434, 0.6174], ["O", 0.569, 0.767, 0.9435], ["O", 0.1123, 0.4041, 0.753], ["Sc", 0.8017, 0.1836, 0.5477], ["O", 0.6687, 0.0358, 0.6679], ["O", 0.1414, 0.0395, 0.6327], ["O", 0.22, 0.6841, 0.6358], ["Sc", 0.8982, 0.1391, 0.8604], ["Sc", 0.7044, 0.1362, 0.9328], ["Sc", 0.6074, 0.1469, 0.6184], ["O", 0.0775, 0.8027, 0.5622], ["Sc", 0.0402, 0.1569, 0.6005], ["O", 0.7671, 0.7455, 0.8879], ["O", 0.9242, 0.9938, 0.821], ["O", 0.9908, 0.8316, 0.9552], ["O", 0.2201, 0.4448, 0.6204], ["Al", 0.5743, 0.5896, 0.6219], ["O", 0.3988, 0.8889, 0.7756], ["O", 0.3264, 0.8355, 0.5718], ["Sc", 0.2429, 0.394, 0.5538], ["Sc", 0.7727, 0.946, 0.6193], ["O", 0.7479, 0.1972, 0.489], ["O", 0.9837, 0.2814, 0.6445], ["O", 0.2982, 0.0886, 0.8297], ["Sc", 0.201, 0.8602, 0.6172], ["Sc", 0.2979, 0.4064, 0.7528], ["O", 0.7567, 0.7936, 0.4899], ["O", 0.6823, 0.8302, 0.7495], ["O", 0.0314, 0.5655, 0.6765], ["O", 0.0694, 0.0967, 0.9749], ["O", 0.8555, 0.3856, 0.9781], ["O", 0.0564, 0.0627, 0.8882], ["O", 0.5302, 0.7229, 0.6461], ["Sc", 0.1525, 0.1857, 0.9211], ["Sc", 0.9487, 0.9934, 0.9395], ["O", 0.4307, 0.5317, 0.6317], ["O", 0.4564, 0.1996, 0.6451], ["O", 0.3892, 0.4456, 0.7029], ["O", 0.9035, 0.3673, 0.4617], ["O", 0.8705, 0.3406, 0.5587], ["Sc", 0.6177, 0.3756, 0.8826], ["O", 0.5649, 0.9866, 0.4956], ["O", 0.8933, 0.3759, 0.7188], ["O", 0.9866, 0.3022, 0.8663], ["Sc", 0.0056, 0.3813, 0.5217], ["O", 0.3851, 0.8845, 0.9791], ["O", 0.9783, 0.9204, 0.4761], ["O", 0.8361, 0.218, 0.805], ["O", 0.6808, 0.5292, 0.6579], ["O", 0.9437, 0.9136, 0.7408], ["O", 0.8797, 0.1764, 0.9448], ["O", 0.1383, 0.8749, 0.7946], ["Sc", 0.0631, 0.9879, 0.6901], ["O", 0.5399, 0.2671, 0.9442], ["O", 0.8095, 0.8938, 0.5627], ["Sc", 0.6557, 0.2387, 0.8015], ["Sc", 0.5995, 0.142, 0.7154], ["Sc", 0.787, 0.9181, 0.7071], ["Al", 0.2951, 0.5777, 0.6096], ["Sc", 0.8161, 0.8697, 0.8434], ["O", 0.4807, 0.4355, 0.4892], ["O", 0.1216, 0.6256, 0.9811], ["O", 0.9643, 0.089, 0.5502], ["O", 0.7503, 0.2528, 0.8873], ["O", 0.2304, 0.708, 0.4868], ["O", 0.2344, 0.2569, 0.6793], ["O", 0.0009, 0.1477, 0.7145], ["O", 0.7083, 0.2886, 0.6609], ["Sc", 0.4768, 0.8573, 0.609], ["Sc", 0.4387, 0.6156, 0.6958], ["O", 0.6678, 0.5523, 0.9703], ["O", 0.058, 0.3188, 0.9475], ["O", 0.3751, 0.4505, 0.8073], ["O", 0.539, 0.7583, 0.5549], ["O", 0.6328, 0.3006, 0.744], ["Sc", 0.9643, 0.9176, 0.5361], ["Sc", 0.7237, 0.4118, 0.7086], ["O", 0.5095, 0.2427, 0.857], ["O", 0.5488, 0.6048, 0.745], ["O", 0.6127, 0.624, 0.4602], ["O", 0.0656, 0.6913, 0.7435], ["O", 0.7873, 0.4949, 0.8917], ["O", 0.7911, 0.7968, 0.6587], ["Sc", 0.3215, 0.0866, 0.6703], ["Al", 0.1427, 0.679, 0.6875], ["Sc", 0.6556, 0.8934, 0.909], ["O", 0.1072, 0.2905, 0.5707], ["O", 0.1168, 0.8297, 0.6777], ["Sc", 0.8298, 0.5985, 0.8387], ["O", 0.3515, 0.93, 0.6439], ["O", 0.286, 0.6809, 0.716], ["O", 0.6444, 0.2656, 0.5713], ["O", 0.8018, 0.6007, 0.7261], ["Al", 0.6863, 0.6739, 0.7541], ["O", 0.3918, 0.8481, 0.4655], ["Sc", 0.7496, 0.4012, 0.6064], ["Sc", 0.9885, 0.3296, 0.8055], ["Sc", 0.1345, 0.0288, 0.8294], ["O", 0.7683, 0.9645, 0.9635], ["Sc", 0.3613, 0.3526, 0.6481], ["O", 0.4435, 0.0746, 0.7133], ["Al", 0.0082, 0.8057, 0.7755], ["Sc", 0.8413, 0.6311, 0.6625], ["O", 0.1889, 0.3388, 0.4948], ["O", 0.5644, 0.0898, 0.7807], ["Sc", 0.3496, 0.2757, 0.8329], ["O", 0.6406, 0.8978, 0.8433], ["O", 0.393, 0.342, 0.5753], ["O", 0.2265, 0.0069, 0.7251], ["O", 0.547, 0.5397, 0.8782]]}, "structure_after_r2scan": {"lattice_angstrom": [[11.361, 0.0, 0.0], [0.0, 11.361, 0.0], [0.0, 0.0, 32.196]], "sites_fractional": [["Ge", 0.023, 0.0123, 0.4362], ["Ge", 0.2125, 0.2363, 0.446], ["Ge", 0.9767, 0.4817, 0.4344], ["Ge", 0.2667, 0.7629, 0.4382], ["Ge", 0.485, 0.9631, 0.4473], ["Ge", 0.7686, 0.2634, 0.4362], ["Ge", 0.5158, 0.5237, 0.4441], ["Ge", 0.7258, 0.7385, 0.4402], ["Ge", 0.1233, 0.3704, 0.3951], ["Ge", 0.3745, 0.1241, 0.4077], ["Ge", 0.1348, 0.8796, 0.3939], ["Ge", 0.3755, 0.6211, 0.3966], ["Ge", 0.6249, 0.3812, 0.3987], ["Ge", 0.8766, 0.1202, 0.3954], ["Ge", 0.6186, 0.8749, 0.3957], ["Ge", 0.8686, 0.6307, 0.3969], ["Ge", 0.9975, 0.2476, 0.3514], ["Ge", 0.2605, 0.0074, 0.3535], ["Ge", 0.0021, 0.7515, 0.3534], ["Ge", 0.2495, 0.4983, 0.3527], ["Ge", 0.4975, 0.2476, 0.3568], ["Ge", 0.7475, 0.9982, 0.3526], ["Ge", 0.498, 0.7474, 0.3519], ["Ge", 0.7486, 0.502, 0.3524], ["Ge", 0.125, 0.125, 0.3088], ["Ge", 0.375, 0.375, 0.3088], ["Ge", 0.125, 0.625, 0.3088], ["Ge", 0.375, 0.875, 0.3088], ["Ge", 0.625, 0.125, 0.3088], ["Ge", 0.875, 0.375, 0.3088], ["Ge", 0.625, 0.625, 0.3088], ["Ge", 0.875, 0.875, 0.3088], ["Ge", 0.0, 0.0, 0.2647], ["Ge", 0.25, 0.25, 0.2647], ["Ge", 0.0, 0.5, 0.2647], ["Ge", 0.25, 0.75, 0.2647], ["Ge", 0.5, 0.0, 0.2647], ["Ge", 0.75, 0.25, 0.2647], ["Ge", 0.5, 0.5, 0.2647], ["Ge", 0.75, 0.75, 0.2647], ["Ge", 0.125, 0.375, 0.2205], ["Ge", 0.375, 0.125, 0.2205], ["Ge", 0.125, 0.875, 0.2205], ["Ge", 0.375, 0.625, 0.2205], ["Ge", 0.625, 0.375, 0.2205], ["Ge", 0.875, 0.125, 0.2205], ["Ge", 0.625, 0.875, 0.2205], ["Ge", 0.875, 0.625, 0.2205], ["Ge", 0.0, 0.25, 0.1764], ["Ge", 0.25, 0.0, 0.1764], ["Ge", 0.0, 0.75, 0.1764], ["Ge", 0.25, 0.5, 0.1764], ["Ge", 0.5, 0.25, 0.1764], ["Ge", 0.75, 0.0, 0.1764], ["Ge", 0.5, 0.75, 0.1764], ["Ge", 0.75, 0.5, 0.1764], ["Ge", 0.125, 0.125, 0.1323], ["Ge", 0.375, 0.375, 0.1323], ["Ge", 0.125, 0.625, 0.1323], ["Ge", 0.375, 0.875, 0.1323], ["Ge", 0.625, 0.125, 0.1323], ["Ge", 0.875, 0.375, 0.1323], ["Ge", 0.625, 0.625, 0.1323], ["Ge", 0.875, 0.875, 0.1323], ["Ge", 0.0049, 0.9994, 0.0872], ["Ge", 0.2461, 0.2554, 0.0869], ["Ge", 0.0, 0.5015, 0.0868], ["Ge", 0.2503, 0.7537, 0.0859], ["Ge", 0.4951, 0.002, 0.0891], ["Ge", 0.7483, 0.2506, 0.0898], ["Ge", 0.4962, 0.5035, 0.0877], ["Ge", 0.7514, 0.7442, 0.0876], ["Ge", 0.097, 0.3502, 0.04], ["Ge", 0.3739, 0.1291, 0.0433], ["Ge", 0.1288, 0.881, 0.0397], ["Ge", 0.3765, 0.6264, 0.0394], ["Ge", 0.6242, 0.3766, 0.0473], ["Ge", 0.8739, 0.126, 0.0469], ["Ge", 0.6075, 0.8592, 0.0478], ["Ge", 0.8751, 0.6228, 0.0407], ["Ge", 0.945, 0.2036, 0.9808], ["Ge", 0.2748, 0.9908, 0.9967], ["Ge", 0.016, 0.739, 0.9979], ["Ge", 0.2007, 0.5225, 0.0147], ["Ge", 0.5237, 0.2371, 0.0015], ["Ge", 0.7246, 0.0022, 0.0141], ["Ge", 0.4796, 0.7711, 0.9926], ["Ge", 0.7562, 0.4767, 0.0019], ["O", 0.0267, 0.4863, 0.5597], ["O", 0.2643, 0.0708, 0.949], ["O", 0.6381, 0.1277, 0.9951], ["Sc", 0.7958, 0.1505, 0.6673], ["Sc", 0.0963, 0.6316, 0.5282], ["O", 0.1086, 0.1257, 0.4606], ["Sc", 0.4757, 0.3651, 0.5419], ["O", 0.2913, 0.2206, 0.7653], ["O", 0.5546, 0.9503, 0.5853], ["Sc", 0.4889, 0.5076, 0.8104], ["O", 0.72, 0.0755, 0.728], ["O", 0.7499, 0.109, 0.6024], ["O", 0.8457, 0.9792, 0.6584], ["O", 0.527, 0.02, 0.9155], ["O", 0.6409, 0.6133, 0.8034], ["O", 0.0116, 0.5292, 0.4848], ["O", 0.7658, 0.9776, 0.8877], ["Sc", 0.8544, 0.3366, 0.9103], ["Sc", 0.3994, 0.1436, 0.9116], ["O", 0.2548, 0.5341, 0.5507], ["Sc", 0.9268, 0.5065, 0.7364], ["Sc", 0.873, 0.0667, 0.7618], ["O", 0.8841, 0.4723, 0.7969], ["O", 0.2502, 0.225, 0.888], ["O", 0.8199, 0.5008, 0.6124], ["O", 0.5662, 0.4772, 0.5767], ["Sc", 0.0317, 0.2683, 0.6943], ["O", 0.0182, 0.1418, 0.7931], ["Sc", 0.6205, 0.8458, 0.5299], ["Sc", 0.515, 0.8961, 0.7849], ["Sc", 0.204, 0.81, 0.7446], ["Sc", 0.3068, 0.0474, 0.7616], ["O", 0.5957, 0.3723, 0.8154], ["Sc", 0.3638, 0.6625, 0.5242], ["O", 0.863, 0.7243, 0.8069], ["Sc", 0.6298, 0.6, 0.9123], ["Sc", 0.9836, 0.4384, 0.6183], ["O", 0.5387, 0.7468, 0.9419], ["O", 0.0655, 0.377, 0.7467], ["Sc", 0.7394, 0.1587, 0.5382], ["O", 0.6188, 0.0192, 0.6624], ["O", 0.071, 0.0118, 0.6212], ["O", 0.1551, 0.6473, 0.6278], ["Sc", 0.8539, 0.1167, 0.8567], ["Sc", 0.6724, 0.1131, 0.9308], ["Sc", 0.5588, 0.1215, 0.6115], ["O", 0.032, 0.7791, 0.554], ["Sc", 0.9734, 0.1319, 0.5887], ["O", 0.7252, 0.7238, 0.882], ["O", 0.8767, 0.9734, 0.8163], ["O", 0.9691, 0.8062, 0.9524], ["O", 0.1692, 0.4075, 0.6183], ["Al", 0.5199, 0.5651, 0.6188], ["O", 0.347, 0.8623, 0.7736], ["O", 0.2828, 0.7544, 0.5685], ["Sc", 0.1954, 0.3515, 0.5515], ["Sc", 0.7233, 0.9228, 0.6158], ["O", 0.7069, 0.2049, 0.4804], ["O", 0.9412, 0.2627, 0.6372], ["O", 0.2468, 0.0622, 0.8224], ["Sc", 0.1417, 0.8263, 0.6062], ["Sc", 0.2501, 0.3796, 0.7516], ["O", 0.7613, 0.8005, 0.4884], ["O", 0.6333, 0.8082, 0.7477], ["O", 0.9776, 0.5437, 0.6724], ["O", 0.029, 0.0638, 0.9706], ["O", 0.8292, 0.3639, 0.974], ["O", 0.0153, 0.0377, 0.8836], ["O", 0.4718, 0.6987, 0.6419], ["Sc", 0.119, 0.1521, 0.9192], ["Sc", 0.9145, 0.9645, 0.935], ["O", 0.3783, 0.5043, 0.6294], ["O", 0.4243, 0.1746, 0.6491], ["O", 0.3315, 0.4231, 0.7003], ["O", 0.8835, 0.3628, 0.4573], ["O", 0.8136, 0.3142, 0.5542], ["Sc", 0.5831, 0.3493, 0.8766], ["O", 0.5611, 0.9793, 0.4939], ["O", 0.8451, 0.3534, 0.7123], ["O", 0.9457, 0.2788, 0.8612], ["Sc", 0.9469, 0.372, 0.5214], ["O", 0.3717, 0.8769, 0.9801], ["O", 0.9798, 0.9076, 0.4715], ["O", 0.7924, 0.1962, 0.8003], ["O", 0.6248, 0.5132, 0.6555], ["O", 0.8918, 0.8923, 0.7354], ["O", 0.8478, 0.1548, 0.9381], ["O", 0.0854, 0.8511, 0.7899], ["Sc", 0.0112, 0.963, 0.6799], ["O", 0.5132, 0.2524, 0.9449], ["O", 0.7656, 0.8475, 0.5645], ["Sc", 0.6138, 0.2122, 0.7904], ["Sc", 0.5366, 0.1214, 0.7058], ["Sc", 0.7317, 0.9012, 0.704], ["Al", 0.243, 0.5428, 0.6058], ["Sc", 0.7678, 0.8474, 0.8373], ["O", 0.4547, 0.4916, 0.4938], ["O", 0.1204, 0.6227, 0.9843], ["O", 0.8907, 0.0541, 0.5404], ["O", 0.7145, 0.2298, 0.8846], ["O", 0.2206, 0.6879, 0.4839], ["O", 0.1917, 0.2159, 0.6737], ["O", 0.952, 0.1241, 0.7077], ["O", 0.6642, 0.2728, 0.6537], ["Sc", 0.4234, 0.824, 0.6009], ["Sc", 0.3871, 0.5917, 0.6918], ["O", 0.6576, 0.5447, 0.9684], ["O", 0.0301, 0.2886, 0.9449], ["O", 0.3306, 0.4195, 0.8055], ["O", 0.5071, 0.7279, 0.5511], ["O", 0.5796, 0.2797, 0.7355], ["Sc", 0.9039, 0.879, 0.5253], ["Sc", 0.6756, 0.3916, 0.7026], ["O", 0.4678, 0.2171, 0.8576], ["O", 0.4967, 0.5847, 0.7416], ["O", 0.6179, 0.6356, 0.4588], ["O", 0.0188, 0.6731, 0.7366], ["O", 0.7502, 0.4713, 0.8866], ["O", 0.7305, 0.7778, 0.6569], ["Sc", 0.2776, 0.0512, 0.6654], ["Al", 0.0877, 0.6604, 0.6804], ["Sc", 0.6116, 0.8735, 0.9036], ["O", 0.05, 0.2531, 0.553], ["O", 0.0489, 0.8024, 0.6635], ["Sc", 0.7871, 0.575, 0.8332], ["O", 0.2928, 0.9143, 0.6277], ["O", 0.2343, 0.6676, 0.707], ["O", 0.5877, 0.2413, 0.5641], ["O", 0.7517, 0.5782, 0.7221], ["Al", 0.6357, 0.6513, 0.7505], ["O", 0.3843, 0.8448, 0.4629], ["Sc", 0.6995, 0.3757, 0.6005], ["Sc", 0.9442, 0.3051, 0.8005], ["Sc", 0.0832, 0.0038, 0.8242], ["O", 0.7448, 0.9497, 0.9626], ["Sc", 0.3148, 0.3227, 0.6461], ["O", 0.3969, 0.0226, 0.7082], ["Al", 0.9569, 0.7841, 0.769], ["Sc", 0.782, 0.6138, 0.6588], ["O", 0.2291, 0.3177, 0.4914], ["O", 0.5068, 0.07, 0.7759], ["Sc", 0.3112, 0.2402, 0.8299], ["O", 0.5917, 0.8785, 0.8393], ["O", 0.3469, 0.3054, 0.5763], ["O", 0.1762, 0.9704, 0.7169], ["O", 0.5124, 0.5138, 0.8747]]}, "definitions": "The barrier for holes is the channel's valence edge less the insulator's, and that for electrons is the insulator's conduction edge less the channel's. By our own rule, the glass's valence edge passes over one filled level for every 20 anions, which in oxides usually puts it 0.2 to 0.7 eV under the highest, and with nitrogen can put it further. Its conduction edge passes over up to as many empty levels that are spread over fewer than ten atoms.", "run_times": ["r²SCAN and HSE06 on the channel's crystal in our DFT code (8 atoms): 44 s on 16 vCPUs (Intel Xeon).", "melt, quench and vibrations of the glass with PET-MAD, 6 runs (105 atoms): 1,690 to 1,758 s each on 4 vCPUs (AMD EPYC).", "r²SCAN relaxation of the glass in our DFT code, 6 runs (105 atoms): 90 to 302 s each on 16 vCPUs (AMD EPYC, Intel Xeon).", "levels of the glass in our DFT code, once with HSE06 and twice with dielectric-dependent PBE0, 6 runs (105 atoms): 228 to 776 s each on 16 vCPUs (AMD EPYC, Intel Xeon).", "melt and quench of the insulator on the channel with PET-MAD, 10 runs (234 atoms): 548 to 1,696 s each on 16 vCPUs (AMD EPYC, Intel Xeon).", "r²SCAN relaxation of the stack in our DFT code, 10 runs (234 atoms): 271 to 875 s each on 16 vCPUs (AMD EPYC, Intel Xeon)."]}